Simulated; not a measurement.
{"formula": "FeGe2F6", "space_group": "C2/c", "property": "relaxed structure and formation energy", "method": {"name": "r²SCAN+U+rVV10 (U = 2.5 eV on Fe)", "program": "dft", "known_error": "On oxides and halides with a U in our tests, it missed measured formation enthalpies by 0.03 eV per atom and volumes by 2% on average; but in 131 F-rich crystals, r²SCAN+rVV10, mostly without a U, made every volume smaller than the measured one, by 6% on average. Its competing phases and elements may have used any of our builds. Put on one zero, their energies agreed within 0.13 meV per atom in nine of ten, but about one magnetic run in fifty ended in another state."}, "notes": ["The hull is built from a list of measured and predicted phases of these elements, in the same method. Most of those were relaxed by a learned potential and then loosely by DFT, which in a few left the potential's cell as it was.", "The energies of the metals with a U, and of O₂, F₂ and Cl₂, each have a shift that is fitted to measured formation enthalpies.", "In our tests on fluorides of Cr and Co, the method favoured the metal's higher valence by about 0.2 eV per metal atom, which bears on the energy above the hull.", "A label such as F1 counts that element's sites, in the structure's order.", "The formation energy is relative to Fe's fitted energy, diamond Ge and F₂'s fitted energy.", "Our list of phases has no other structure of this formula, so none was compared.", "In our tests on five chlorides and bromides, the gap in r²SCAN with a U was up to 1.5 eV too narrow. We have tested no fluoride, whose gap may be several eV too narrow.", "r²SCAN+U+rVV10 can choose the wrong magnetic order, or give one to a crystal that really has none."], "caution": "Some of these results are doubtful; see the notes after them.", "values": {"formation_energy_eV_per_atom": -2.198, "energy_above_hull_meV_per_atom": 155, "band_gap_eV": 1.37, "gap_is_direct": false, "least_direct_gap_eV": 1.45, "density_g_per_cm3": 4.07, "volume_Å3_per_atom": 14.28, "magnetic_order": "antiferromagnetic", "kind_of_order_is_decided_in_this_method": true, "net_moment_μB_per_formula_unit": 0.0, "dimensions_of_bonding": 3, "is_polar": false, "nearest_neighbours_Å": {"Ge–F": 1.88, "Fe–F": 2.06}, "neighbours": {"Fe": "6 F (2 at 2.06 and 4 at 2.08 Å)", "Ge": "4 F (3 at 1.88 to 1.97 and 1 at 2.26 Å) [GeF₄, all to one side, with angles of 82 to 164°]", "F1": "1 Ge at 1.88 Å and 1 Fe at 2.06 Å (Ge–F–Fe 117°)", "F2": "2 Fe at 2.08 Å and 1 Ge at 2.26 Å", "F3": "2 Ge at 1.91 and 1.97 Å (153° apart)"}, "shortest_distances_of_other_pairs_Å": {"Ge–Ge": 3.08, "Fe–Fe": 3.29, "Fe–Ge": 3.37}, "lowest_mixture_of_other_formulas": [{"formula": "FeGeF6", "space_group": "P-1", "share_of_atoms": 0.889, "formation_energy_eV_per_atom": -2.647, "structure_is_from": "Alexandria"}, {"formula": "Ge", "share_of_atoms": 0.111}], "energy_above_that_mixture_meV_per_atom": 155}, "structure": {"cell": {"a": 12.156, "b": 8.614, "c": 5.333, "beta": 112.99}, "sites": [["Fe", "4e", 0, 0.1119, 0.25], ["Ge", "8f", 0.213, 0.3449, 0.1996], ["F", "8f", 0.0495, 0.2941, 0.0663], ["F", "8f", 0.1105, 0.0288, 0.632], ["F", "8f", 0.1732, 0.497, 0.4278]], "relaxed_in": "r²SCAN+U+rVV10 (U = 2.5 eV on Fe)", "before_relaxation": {"source": "a calculated one from the Alexandria database", "space_group": "C2/c", "cell": {"a": 13.051, "b": 8.797, "c": 5.564, "beta": 103.11}, "sites": [["Fe", "4e", 0, 0.0972, 0.25], ["Ge", "8f", 0.2296, 0.3483, 0.217], ["F", "8f", 0.088, 0.2848, 0.1458], ["F", "8f", 0.0933, 0.0595, 0.5908], ["F", "8f", 0.1982, 0.4685, 0.5083]]}}, "notes_on_the_results": {"notes": ["DFT reaches this structure both by itself and after a learned potential has taken the relaxation's first steps. No distortion of lower symmetry was looked for, except any that an order of spins or orbitals brings, so the crystal may be unstable against one.", "The lowest orders that were compared lie within 1 meV per magnetic atom of each other, so in this method the crystal would order only below about 10 K, if at all, unless other pairs of spins couple more strongly.", "The crystal's relaxation moved far from the starting structure.", "Through its 6 F, Fe shares edges with 2 Fe, and corners with 6 Ge. Through its 4 F, Ge shares corners with 3 Fe and 2 Ge (Ge–F–Ge 153°).", "Occupations of the d shells' natural orbitals, out of 1 for each spin, with U = 2.5 eV on Fe: Fe, majority 1.00 × 3, 0.99 × 2 and minority 0.98, 0.09, 0.06, 0.03 × 2.", "The electrons with a U may settle in several states, and this is the lowest that a search found in this cell.", "The band gap is indirect, from the zone-boundary point k = (1, 0, −0.5) to Γ. The least direct gap lies at Γ. Here k is in the reciprocal axes of the conventional cell."]}, "run_times": {"relaxation_and_ground_state": ["The learned potential PET-OMat, first guess at the structure, which DFT may not use (18 atoms): 9 s on 4 vCPUs (AMD EPYC).", "r²SCAN+U+rVV10 single point, 21 runs (spin-polarised): from 8 s (18 atoms, 32 k-points) to 30 s (36 atoms, 48 k-points, light settings) on 16 vCPUs (AMD EPYC), summing to 5.3 min.", "r²SCAN+U+rVV10 single point, 7 runs (18 atoms): from 12 s (36 k-points, light settings) to 39 s (36 k-points, spin-polarised, light settings) on 4 vCPUs (AMD EPYC), summing to 2.7 min.", "r²SCAN+U+rVV10 search for the lowest filling of the orbitals, 3 runs (18 atoms, spin-polarised, light settings): from 63 s (9 k-points) to 3.1 min (12 k-points) on 4 vCPUs (AMD EPYC), summing to 5.2 min.", "r²SCAN+U+rVV10 relaxation, 7 runs (18 atoms, spin-polarised): from 12 s (36 k-points, 2 steps) to 63 s (36 k-points, 20 steps) on 16 vCPUs (AMD EPYC), summing to 4.3 min.", "r²SCAN+U+rVV10 single point with band energies, 2 runs (18 atoms, 144 k-points, spin-polarised): 33 s (bands at 20 k-points) and 43 s (bands at 87 k-points) on 16 vCPUs (AMD EPYC).", "Together these used 3.4 vCPU-hours."]}}